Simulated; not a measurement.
{"formula": "C7H7BO3", "space_group": "Cc", "property": "effective masses", "method": {"name": "r²SCAN+rVV10 without spin–orbit coupling or phonons, as the bare bands' conductivity masses, averaged over each edge's carriers at 300 K", "program": "The DFT code and BoltzTraP2 26.3.1"}, "notes": ["A carrier's mass is the harmonic mean over directions.", "The distance to the next band is the least at one k-point, among the states within 0.1 eV of the edge.", "A density-of-states mass gives the effective density of states at 300 K, and can lie under the conductivity mass where a band isn't parabolic.", "Coordinates of k are in the reciprocal axes of the conventional cell.", "The remaining notes are on the crystal's structure and ground state.", "In a crystal of molecules, the gap in r²SCAN+rVV10 was typically 35 to 45% narrower than by G₀W₀ in our tests."], "values": {"electron_mass_mₑ": 7.5, "electron_masses_by_direction_mₑ": {"at 5° from c": 4.2, "along b": 11, "at 5° from the normal to the bc plane": 15}, "electron_density_of_states_mass_mₑ": 6.6, "effective_density_of_conduction_states_at_300_K_per_cm3": 4.2e+20, "conduction_bottom_at": "zone-boundary point k = (0, 1, 0)", "distance_to_the_next_conduction_band_eV": 0.2, "hole_mass_mₑ": 3.8, "hole_masses_by_direction_mₑ": {"at 9° from the normal to the ab plane": 2.6, "at 9° from a": 3.5, "along b": 8.8}, "hole_density_of_states_mass_mₑ": 5.4, "effective_density_of_valence_states_at_300_K_per_cm3": 3.1e+20, "valence_top_at": "near k = (0.79, 0, 0.22)", "distance_to_the_next_valence_band_eV": 0.17}, "structure": {"cell": {"a": 10.953, "b": 9.786, "c": 6.915, "beta": 118.67}, "sites": [["C", "4a", 0, 0.0034, 0], ["C", "4a", 0.0011, 0.1444, 0.9979], ["C", "4a", 0.2614, 0.3542, 0.4247], ["C", "4a", 0.2611, 0.4958, 0.4244], ["C", "4a", 0.3802, 0.1343, 0.4597], ["C", "4a", 0.3798, 0.4305, 0.9614], ["C", "4a", 0.3812, 0.2832, 0.4602], ["H", "4a", 0.0932, 0.0521, 0.5302], ["H", "4a", 0.0929, 0.2005, 0.0232], ["H", "4a", 0.1679, 0.4508, 0.8995], ["H", "4a", 0.1695, 0.2979, 0.3992], ["H", "4a", 0.1744, 0.2405, 0.7689], ["H", "4a", 0.2835, 0.0842, 0.4359], ["H", "4a", 0.4923, 0.1032, 0.0327], ["B", "4a", 0.3795, 0.2701, 0.9585], ["O", "4a", 0.0046, 0.2968, 0.5571], ["O", "4a", 0.2617, 0.1927, 0.8618], ["O", "4a", 0.4799, 0.0649, 0.4847]], "relaxed_in": "r²SCAN+rVV10", "starting_structure": "a measured one from the Crystallography Open Database"}, "ground_state": {"method": "r²SCAN+rVV10", "program": "dft", "energy_above_hull_meV_per_atom": 208, "magnetic_order": "none"}, "notes_on_the_results": {"notes": ["The remaining notes are on the crystal's structure and ground state.", "Its volume ends 6% smaller than in the measured structure from which it began. The calculation leaves out thermal and zero-point expansion."], "on_the_method": {"known_error": "We have no test on crystals of molecules or on bands as narrow as its electrons' and holes', whose masses depend strongly on the functional, and whose real carriers often hop as small polarons."}}, "run_times": {"this_property": ["r²SCAN+rVV10 single point with band energies, 6 runs (36 atoms, 36 k-points): from 6 s (bands at 1 k-point) to 38 s (bands at 320 k-points) on 16 vCPUs (AMD EPYC), summing to 2.1 min.", "BoltzTraP2, band interpolation and Boltzmann transport (36 atoms, 6 bands, 397 irreducible k-points): 6 s on 4 vCPUs (AMD EPYC).", "Together these used 34 vCPU-minutes."]}}